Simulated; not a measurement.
{"formula": "YInMo2O8", "space_group": "P-3m1", "property": "Bader charges", "method": {"name": "r²SCAN+U (U = 2.7 eV on Mo), with Bader's analysis of the density", "program": "our DFT code", "known_error": "In our tests on over 100 crystals, our DFT code's and VASP's mean charges of an element differed by 0.01 e in the median, and by about 0.3 e at most, in perchlorates, where our DFT code's match a calculation with all the electrons."}, "notes": ["Sites are numbered by element in the order of the structure's list, and are given only where an element's atoms differ by 0.05 e or more.", "A Bader charge is not an oxidation state: in a salt it's usually smaller, and in an alloy it also counts how the atoms share the space.", "Our own script averages the atoms' charges, and gives any maximum of the density on a bond between two like atoms of a non-metal or metalloid to those atoms.", "The remaining notes are on the crystal's structure and ground state.", "In our tests on oxides, the gap in r²SCAN with a U missed measured ones by 0.5 eV on average, and was about as often too wide as too narrow."], "structure": {"cell": {"a": 5.978, "c": 7.432}, "sites": [["Y", "1a", 0, 0, 0], ["In", "1b", 0, 0, 0.5], ["Mo", "2d", "1/3", "2/3", 0.2643], ["O", "2d", "1/3", "2/3", 0.4956], ["O", "6i", 0.1702, 0.8298, 0.1868]], "relaxed_in": "r²SCAN+U (U = 2.7 eV on Mo)", "starting_structure": "a calculated one from the Open Quantum Materials Database"}, "values": {"mean_charges_e": {"Y": 2.34, "In": 0.93, "Mo": 2.77, "O": -1.1}, "charges_of_unlike_sites_e": {"O1": -0.96, "O2": -1.15}, "mean_basin_volumes_Å3": {"Y": 12.7, "In": 27.6, "Mo": 11.3, "O": 19.3}}, "ground_state": {"method": "r²SCAN+U", "program": "our DFT code", "energy_above_hull_meV_per_atom": 161, "magnetic_order": "none"}, "notes_on_the_results": {"notes": ["The basins leave out 5% of the cell, where the density is under 0.001 electrons per bohr³."]}, "run_times": {"this_property": ["Our DFT code, r²SCAN+U single point with Bader charges (12 atoms, 240 k-points): 23 s on 4 vCPUs (Intel Xeon)."]}}